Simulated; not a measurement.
{"formula": "SiSe2", "space_group": "Ibam", "property": "point defect", "of": {"defect": "Al on Si's site"}, "method": {"name": "DD-RSH-CAM supercell at one k-point, with the atoms relaxed from where r²SCAN+rVV10 left them after a search in PBEsol, and corrected for its size", "program": "VASP 6.6.1, with our DFT code for the band gap and the permittivities, and pydefect 0.10.1 for the correction", "known_error": "Four deep acceptors' levels were 0.4 to 1.2 eV deeper than measured; those tests had no relaxation in the hybrid."}, "notes": ["Charges from +1 to −1 were calculated, in a supercell of 48 atoms whose images lie 11.7 Å apart. There, at one mean-value k-point, away from Γ, VASP relaxed nine defect structures with PBEsol, and then, with r²SCAN+rVV10, the best at each charge that the defect held. A relaxation stops, often at its first step in the second functional, once it is predicted to gain under 4 meV more in the first or 8 meV in the second, and that gain is counted. One that runs out of steps may have up to 50 meV left. The size correction (after Kumagai and Oba) uses a static permittivity of 4.3 to 9.2 by axis.", "The remaining notes are on the crystal's structure and ground state.", "A real form can lie above another if it is made at high pressure or temperature. DFT can also misrank two forms, as r²SCAN puts rutile above anatase, and hcp Co above bcc.", "The gap in r²SCAN+rVV10 is typically 20 to 30% too narrow, by our tests."], "caution": "Some of these results are doubtful; see the notes after them.", "values": {"stable_charges": null, "transition_levels": null}, "structure": {"cell": {"a": 5.999, "b": 9.57, "c": 5.849}, "sites": [["Si", "4a", 0, 0, 0.25], ["Se", "8j", 0.2146, 0.1244, 0]], "relaxed_in": "r²SCAN+rVV10", "starting_structure": "a measured one from the Crystallography Open Database"}, "ground_state": {"method": "r²SCAN+rVV10", "program": "our DFT code", "energy_above_hull_meV_per_atom": 15, "magnetic_order": "none"}, "notes_on_the_results": {"notes": ["VASP then relaxed the perfect cell and four of the defect's structures in DD-RSH-CAM, on the same lattice but without dispersion forces. The perfect cell's atoms moved by up to 0.03 Å, which gained 0.33 eV, and the defect's structures were given the same moves beforehand. The valence-band top is the perfect cell's highest level, moved by r²SCAN's step from its k-point to the true top. The gap of 3.47 eV is DD-RSH-CAM's by our DFT code on r²SCAN's structure, plus the 0.18 eV by which relaxing widened it at the cell's k-point. DD-RSH-CAM's share of exact exchange falls from 100% at short range to 21% at long range, which is the inverse of the crystal's electronic permittivity, and is half way between at 0.4 Å.", "With r²SCAN+rVV10, VASP also ran the states that are stable or nearly so in a larger supercell, of 96 atoms whose images lie 15.1 Å apart, but at a charge of 0, a carrier that was held in the first cell didn't stay localised there. So they all keep the first cell's energies, of which that state's is less sure than usual.", "Its levels in DD-RSH-CAM aren't settled, since at a charge of +1 a carrier has a wide orbital, which in so small a cell gains up to 0.3 eV too much by exchange with itself.", "Counting from the valence-band top, the study from r²SCAN+rVV10's energies, in HSE06's gap of 2.6 eV, has (0/−1) at 0.87 eV. That puts (0/−1) 1.75 eV below HSE06's conduction-band bottom. That study's energy at a charge of 0 isn't plain r²SCAN's, whose self-interaction tends to spread a carrier. The trapped hole's energy is taken from its orbital, as calculated in the same structure without that carrier. Not all of that study's levels are settled.", "These further numbers aren't settled. By DD-RSH-CAM's own states, at +1, 0 and −1, (+1/0) lies 0.01 eV above the valence-band top, and (0/−1) lies 0.87 eV above the valence-band top. The energy of so spread a hole depends on the cell. At its one k-point, the perfect crystal's highest filled level lies 0.09 eV below the valence-band top, and the hole gains up to 0.34 eV by exchange with itself.", "The remaining notes are on the crystal's structure and ground state.", "The crystal lies 15 meV per atom above another structure of this formula, one built by analogy with a form of SiS₂, in space group P2_1/c, whose strongest bonds, judged by their lengths, form layers."]}, "run_times": {"this_property": ["Our DFT code, r²SCAN DFPT permittivity and Born charges with their ground state (6 atoms, 5×5×5 k-mesh, further k-points of its own for the field's response): 10 s on 16 vCPUs (AMD EPYC).", "Our DFT code, RPA@r²SCAN dielectric matrix at one q-point with its ground state (6 atoms, 4 k-points, 700 empty bands, 150 eV screening cutoff): 10 s on 16 vCPUs (Intel Xeon).", "Our DFT code, DD-RSH-CAM single point (6 atoms, 4×4×4 k-mesh): 27 s on 16 vCPUs (AMD EPYC).", "Our DFT code, DD-RSH-CAM's screened stand-in single point with band energies (6 atoms, 4×4×4 k-mesh, bands at 2 k-points): 27 s on 16 vCPUs (Intel Xeon).", "Our DFT code, r²SCAN single point, 2 runs (6 atoms): 4 s (72 k-points) and 8 s (245 k-points) on 4 vCPUs (Intel Xeon 6975P-C).", "Our DFT code, r²SCAN single point with band energies, 3 runs (6 atoms): from 4 s (5×5×5 k-mesh, bands at 4 k-points) to 15 s (72 k-points, bands at 78 k-points) on 4 vCPUs, summing to 25 s.", "Our DFT code, HSE06 single point with band energies (6 atoms, 4×4×4 k-mesh, bands at 2 k-points): 30 s on 16 vCPUs (Intel Xeon).", "Our DFT code, r²SCAN DFPT Γ-point phonons, permittivity and Born charges with their ground state (6 atoms, 5×5×5 k-mesh, further k-points of its own for the field's response): 60 s on 4 vCPUs (Intel Xeon Platinum 8488C).", "pydefect, finite-size charge corrections, 20 runs: 2 to 3 s each on 4 vCPUs, summing to 43 s.", "Its runs, timed or not, include those on the perfect crystal, and the semilocal search for the defect's structures."]}}